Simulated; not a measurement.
{"film": "amorphous La₂Si₂O₇", "gas": "N₂", "method": "Plane-wave PAW DFT in VASP 6.6.1, at Γ, in fixed periodic cells with one neutral molecule or atom of the gas. The learned potential PET-MAD-S 1.6, with D3, proposed the sites and paths, and chose the optimiser's steps. Any structure here was then relaxed on r²SCAN+rVV10's own forces, with a cutoff of 400 eV and VASP's standard PAW datasets for most non-metals. Those settings also gave the vibrations, and leave multiple bonds such as N₂'s about 1% too long. Energies are single points at those structures, with more accurate datasets and a cutoff of 600 eV, in r²SCAN+rVV10, rev-vdW-DF2, PBE0-D3(BJ) and r²SCAN. The last lacks long-range dispersion, and any of them may prefer another site or path than the first's. Spin is assumed to be absent. Energies have no zero-point or thermal term, unless they say so.", "cells": "The film is modelled by 6 periodic cells, with no surface, which were chosen from 8 for a low energy, a wide gap and few dangling bonds. First the learned potential PET-MAD-S 1.6 quenched them from the melt at a median of about 70 K/ps, with springs to keep hot anions from pairing. r²SCAN, in an earlier build of our DFT code, then aged each by keeping whichever of over 100 local disturbances lowered it, and r²SCAN+rVV10 relaxed it to zero stress. This case tried 5 of them, with their atoms relaxed again in VASP.", "check_against_measurements": "This case has no verdict of its own. r²SCAN+rVV10's medians, with zero-point energy, were compared with measurements by marks that were set beforehand. For He, Ne, H₂, O₂, Ar and N₂ in plain, melt-quenched amorphous SiO₂ they're 0.07 eV from silica glass's heats of solution on average, and five bind too strongly. That passes the mark of 0.1 eV, but is 64% of their mean size, so it shows little more than that they're small. SiO₂ of ordinary density that was built by bond switching does the same.", "known_errors": "These are in r²SCAN+rVV10, with percentages of the values' mean size. A case's cells scatter by 0.12 eV (33%) on average, as a standard deviation, so a median of five is itself rough. In cells of 22 films, nearly all of light elements, eight k-points, relaxing at the final settings, or single points in a second code (our DFT code) each moved the value by at most 0.006 eV (under 2%) on average, as did eight copies of the cell with one molecule, in the learned potential. A harder search from another seed found a site more than 0.05 eV lower in 1 of 30 cells, by 0.38 eV (57% of that one).", "film_alone": {"atoms_in_a_cell": {"La": 20, "O": 70, "Si": 20}, "density_g_per_cm3": 4.71, "median_gap_at_Γ_eV": {"r²SCAN+rVV10": 4.51, "rev-vdW-DF2": 3.98, "PBE0-D3(BJ)": 6.59, "r²SCAN": 4.6}}, "definitions": "A cell's energy of solution is that of moving one molecule or atom from the vacuum to the lowest site found in that cell, and is negative where it binds. The gas has to stay whole, with no new covalent bond, though it may bind to a metal's ion, and H₂O, NH₃, HF and H₂ to any cation. The potential relaxed it from dozens of starts in each cell, and r²SCAN+rVV10 from the lowest few of those. A real film also has rare sites that cells so small lack, which could hold the first of a gas more tightly. The gas's vibrations are harmonic, with the film held. One whose force constant is negative or under 0.05 eV/Å² is listed as soft, and is raised to that wherever it's used. The film's strain energy is that of its atoms as they stand, with the gas taken away, minus the relaxed film's. Two of the film's atoms count as bonded up to 0.33 Å beyond their covalent radii's sum, but not a metal to a metal, Si or Ge, nor two cations that only share an edge. A bond is listed as broken or made only if their distance also changes by more than 0.5 Å.", "cells_with_a_value": 5, "doubts": ["Some of these results are doubtful; see the notes after them."], "free_gas_in_r²SCAN+rVV10": {"bonds_Å": [1.111], "wavenumbers_per_cm": [2500]}, "median_energy_of_solution_eV": {"r²SCAN+rVV10": 0.25, "rev-vdW-DF2": 0.32, "PBE0-D3(BJ)": 0.26, "r²SCAN": 0.61}, "methods_with_dispersion_agree": {"on_the_sign": true, "spread_eV": 0.07, "as_a_percent_of_r²SCAN+rVV10's": 28}, "r²SCAN+rVV10's_median_with_the_gas's_zero-point_energy_eV": 0.3, "by_cell": {"cell 1": {"energy_above_the_free_gas_eV": {"r²SCAN+rVV10": 0.5, "rev-vdW-DF2": 0.66, "PBE0-D3(BJ)": 0.55, "r²SCAN": 0.84}, "r²SCAN+rVV10": {"zero-point_energy_above_the_free_gas's_eV": 0.07, "gas's_wavenumbers_per_cm": [160, 220, 250, 270, 300, 2490], "gas's_bonds_Å": [1.11], "nearest_contacts_Å": "N···O 2.40, N···O 2.46, N···O 2.63, N···La 2.72, N···O 2.76, N···O 2.76", "gas's_Bader_charge": -0.07, "from_its_centre_to_the_untouched_film's_nearest_atom_Å": 2.37, "film's_largest_move_Å": "O 0.34", "film's_strain_energy_eV": 0.27, "film's_bonds_changed": "none", "gas's_atoms_from_its_centre_Å": "N 0.01 0.12 0.54; N -0.01 -0.12 -0.54", "film's_atoms_within_4_Å_of_that_centre": "O 1.74 -1.54 1.12; O -0.13 2.51 0.58; O -2.53 0.74 0.29; O -0.44 -2.78 0.03; O 2.19 1.40 1.63; Si 0.68 -2.79 1.20; O -2.48 -1.18 -1.61; La -0.34 -1.87 -2.59; Si -2.97 0.32 -1.19; O 0.36 1.78 -2.71; O 1.72 -0.54 -2.75; O -2.22 1.52 -2.04; La 0.16 1.72 2.92; Si -2.98 0.19 1.74; O -2.02 0.73 2.90; La 2.00 3.02 -0.39; Si 1.72 1.00 -3.23; Si -1.16 1.54 -3.31; O -3.20 -1.42 1.72; O 3.89 0.37 -0.12; La 3.31 -2.05 -0.56; O 0.25 -2.81 2.76"}}, "cell 2": {"energy_above_the_free_gas_eV": {"r²SCAN+rVV10": 0.25, "rev-vdW-DF2": 0.32, "PBE0-D3(BJ)": 0.43, "r²SCAN": 0.61}, "r²SCAN+rVV10": {"zero-point_energy_above_the_free_gas's_eV": 0.06, "gas's_wavenumbers_per_cm": [110, 160, 170, 210, 270, 2470], "gas's_bonds_Å": [1.113], "nearest_contacts_Å": "N···O 2.63, N···O 2.69, N···O 2.72, N···O 2.77, N···O 2.79, N···La 2.89", "gas's_Bader_charge": -0.07, "from_its_centre_to_the_untouched_film's_nearest_atom_Å": 2.28, "film's_largest_move_Å": "O 1.34", "film's_strain_energy_eV": 0.4, "part_of_that_which_stays_once_the_film_is_relaxed_without_the_gas_eV": 0.28, "film's_bonds_changed": {"broken": {"La–O": 3}, "made": {"La–O": 3}}, "gas's_atoms_from_its_centre_Å": "N -0.36 0.35 0.24; N 0.36 -0.35 -0.24", "film's_atoms_within_4_Å_of_that_centre": "O 0.02 0.06 -2.82; O -2.64 -1.12 -0.07; O -0.55 -0.42 2.81; O -2.24 1.03 -1.71; O 0.71 2.03 2.17; O 2.77 1.35 -0.86; La 2.15 0.21 2.44; O 3.17 -0.95 0.55; La 0.88 -2.20 -2.40; Si -3.26 -0.11 -1.16; La -2.79 0.35 2.06; Si 3.49 -0.10 -0.76; O -1.56 3.03 1.15; Si -0.42 -2.01 3.08; Si 0.06 3.38 1.54; O -0.62 2.99 -2.24; La 1.36 1.96 -2.99; O -1.00 -3.13 2.05; O 0.93 3.77 0.24; O 3.18 -1.02 -2.09; O 1.27 -2.17 3.09"}}, "cell 3": {"energy_above_the_free_gas_eV": {"r²SCAN+rVV10": -0.24, "rev-vdW-DF2": -0.13, "PBE0-D3(BJ)": -0.16, "r²SCAN": 0.09}, "r²SCAN+rVV10": {"zero-point_energy_above_the_free_gas's_eV": 0.05, "gas's_wavenumbers_per_cm": [110, 150, 160, 180, 220, 2460], "gas's_bonds_Å": [1.114], "nearest_contacts_Å": "N···O 2.70, N···O 2.78, N···La 2.83, N···O 2.88, N···O 3.00, N···O 3.05", "gas's_Bader_charge": -0.06, "from_its_centre_to_the_untouched_film's_nearest_atom_Å": 2.74, "film's_largest_move_Å": "O 0.37", "film's_strain_energy_eV": 0.07, "film's_bonds_changed": "none", "gas's_atoms_from_its_centre_Å": "N 0.50 0.23 -0.06; N -0.50 -0.23 0.06", "film's_atoms_within_4_Å_of_that_centre": "O 0.73 0.87 -2.68; O 0.23 2.48 1.55; O 2.37 -1.29 1.53; O 1.02 -3.02 0.26; O -1.40 2.84 -0.71; Si -1.21 2.89 0.89; O 2.63 -1.54 -1.24; Si 2.45 -2.28 0.21; La -3.03 -1.36 0.65; O -0.98 -1.08 -3.05; O -1.77 -0.28 2.95; O -2.06 -2.74 -0.69; La 0.38 0.87 3.37; O -2.48 2.04 1.49; La 0.26 -2.91 -2.02; Si 0.18 -0.20 -3.74; La 0.32 3.14 -2.37"}}, "cell 4": {"energy_above_the_free_gas_eV": {"r²SCAN+rVV10": 0.09, "rev-vdW-DF2": 0.21, "PBE0-D3(BJ)": 0.13, "r²SCAN": 0.43}, "r²SCAN+rVV10": {"zero-point_energy_above_the_free_gas's_eV": 0.05, "gas's_wavenumbers_per_cm": [100, 160, 180, 200, 220, 2470], "gas's_bonds_Å": [1.113], "nearest_contacts_Å": "N···O 2.62, N···O 2.73, N···O 2.80, N···O 2.81, N···O 2.82, N···O 2.87", "gas's_Bader_charge": -0.06, "from_its_centre_to_the_untouched_film's_nearest_atom_Å": 2.59, "film's_largest_move_Å": "O 0.18", "film's_strain_energy_eV": 0.11, "film's_bonds_changed": "none", "gas's_atoms_from_its_centre_Å": "N -0.48 0.22 -0.18; N 0.48 -0.22 0.18", "film's_atoms_within_4_Å_of_that_centre": "O 1.39 1.92 1.38; O -0.17 -0.60 2.80; O -1.60 -1.88 -1.64; O -0.33 0.77 -2.92; O -0.31 -3.06 0.26; O -1.29 2.23 1.71; O 2.48 -0.99 -1.65; Si -1.80 -2.69 -0.28; O -2.50 -1.83 0.99; La 0.92 -2.70 -1.88; O -2.55 1.60 -1.63; O -0.44 3.08 -1.49; Si -1.22 2.04 -2.52; Si 0.17 2.71 2.18; La 2.09 -0.09 2.81; O 2.81 2.20 -0.87; O 2.10 -2.48 1.76; La 2.24 1.14 -2.72; Si 2.87 2.33 0.72; La -0.36 -2.78 2.77; Si -3.75 -0.74 0.98; O -3.93 -0.38 -0.57"}}, "cell 5": {"energy_above_the_free_gas_eV": {"r²SCAN+rVV10": 0.36, "rev-vdW-DF2": 0.48, "PBE0-D3(BJ)": 0.26, "r²SCAN": 0.68}, "r²SCAN+rVV10": {"zero-point_energy_above_the_free_gas's_eV": 0.06, "gas's_wavenumbers_per_cm": [130, 140, 190, 220, 250, 2510], "gas's_bonds_Å": [1.109], "nearest_contacts_Å": "N···La 2.73, N···La 2.74, N···O 2.81, N···O 2.86, N···O 2.89, N···O 2.90", "gas's_Bader_charge": -0.06, "from_its_centre_to_the_untouched_film's_nearest_atom_Å": 1.54, "film's_largest_move_Å": "O 2.13", "film's_strain_energy_eV": 0.75, "part_of_that_which_stays_once_the_film_is_relaxed_without_the_gas_eV": 0.59, "film's_bonds_changed": {"broken": {"La–O": 13}, "made": {"La–O": 14}}, "gas's_atoms_from_its_centre_Å": "N 0.17 0.48 0.22; N -0.17 -0.48 -0.22", "film's_atoms_within_4_Å_of_that_centre": "O 1.16 1.57 -2.30; O -2.17 2.13 -0.22; O -0.71 0.43 2.94; O 1.80 -2.49 -0.26; O -3.13 -0.22 0.09; O 0.24 -1.02 -3.07; La 1.69 2.39 1.46; La -0.42 -2.96 -1.34; O 2.59 0.03 2.05; Si -3.03 1.01 -0.98; O -2.09 -2.59 0.27; O -2.25 0.83 -2.38; O -0.08 -2.21 2.61; Si 0.82 0.47 -3.43; O 3.16 1.75 -0.29; Si -0.17 -0.91 3.58; La -2.34 1.97 2.17; La 3.78 -0.48 -0.32; La -0.93 2.98 -2.35; Si -3.49 -1.79 0.34"}}}, "notes_on_the_results": {"doubts": ["In cell 4, 1 of r²SCAN+rVV10's relaxations to a site didn't converge, so a lower site may have been missed."]}, "run_times": ["r²SCAN+rVV10 relaxation and vibrations of the free gas, in VASP (2 atoms): 443 s on 16 vCPUs (Intel Xeon).", "single points in r²SCAN+rVV10, then rev-vdW-DF2, then r²SCAN, then PBE0-D3(BJ), in VASP, 16 runs (2 to 112 atoms): 156 to 8,521 s each on 16 vCPUs (AMD EPYC, Intel Xeon).", "r²SCAN+rVV10 relaxation of the film alone, in VASP, 13 runs (110 atoms): 386 to 3,900 s each on 16 vCPUs (AMD EPYC, Intel Xeon).", "the search for sites and paths with the learned potential PET-MAD-S 1.6, 5 runs (112 atoms): 5,264 to 10,825 s each on 16 vCPUs (AMD EPYC, Intel Xeon).", "r²SCAN+rVV10 relaxation of the gas at a site, in VASP, 11 runs (112 atoms): 488 to 5,549 s each on 16 vCPUs (AMD EPYC, Intel Xeon).", "r²SCAN+rVV10 search for the saddle at a top, in VASP, 37 runs (112 atoms): 1,165 to 14,008 s each on 16 vCPUs (AMD EPYC, Intel Xeon).", "r²SCAN+rVV10 relaxations from both sides of the highest top, in VASP, 5 runs (112 atoms): 3,415 to 11,801 s each on 16 vCPUs (AMD EPYC, Intel Xeon).", "single points in r²SCAN+rVV10, in VASP, 10 runs (110 atoms): 592 to 2,949 s each on 16 vCPUs (AMD EPYC, Intel Xeon).", "r²SCAN+rVV10 vibrations of the gas in the held film, in VASP, 10 runs (112 atoms): 1,235 to 2,303 s each on 16 vCPUs (AMD EPYC, Intel Xeon).", "a search for the saddle at a top, in VASP, with no result as it passed its time limit: 28,804 s on 16 vCPUs (AMD EPYC).", "r²SCAN+rVV10 search for the saddle at a top, in VASP (112 atoms): 2,902 s on 32 vCPUs (AMD EPYC)."]}